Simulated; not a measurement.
{"formula": "Ge5TeSe4", "space_group": "C2/m", "property": "refractive index and optical absorption", "method": {"name": "r²SCAN by independent particles, moved to HSE06's gap, without excitons, local fields, phonons or spin–orbit coupling", "program": "dft", "known_error": "In our tests on 54 crystals with direct gaps over 1.2 eV, it missed the refractive index measured below the gap by 3% on average, while Abbe numbers were about a quarter too high, and absorption near the edge was often only half the measured."}, "notes": ["Coordinates of k are in the reciprocal axes of the conventional cell."], "caution": "The crystal's structure or ground state is in some doubt; see the notes after the results.", "values": {"refractive_index_at_long_wavelengths": 6.67, "electronic_permittivity": 44.5, "refractive_index_at_589_nm": 6.23, "refractive_index_at_589_nm_by_polarisation": {"at 9° from a": 6.06, "along b": 6.28, "nearly perpendicular to the ab plane": 6.36}, "birefringence_at_long_wavelengths": 0.278, "birefringence_at_589_nm": 0.301, "abbe_number": null, "onset_of_direct_absorption_at_1_per_μm_eV": 0.56, "onset_above_band_gap_eV": 0.22, "onset_of_direct_absorption_at_10_per_μm_eV": 0.93, "direct_absorption_at_589_nm_per_μm": 130, "efficiency_of_an_ideal_solar_cell_0.5_μm_thick_by_direct_absorption_percent": 6.7}, "structure": {"cell": {"a": 13.344, "b": 4.028, "c": 9.889, "beta": 119.41}, "sites": [["Ge", "2a", 0, 0, 0], ["Ge", "4i", 0.2057, 0, 0.8047], ["Ge", "4i", 0.4012, 0, 0.6166], ["Te", "2c", 0, 0, 0.5], ["Se", "4i", 0.2017, 0, 0.2914], ["Se", "4i", 0.406, 0, 0.1058]], "relaxed_in": "r²SCAN", "starting_structure": "a calculated one from the Alexandria database"}, "ground_state": {"method": "r²SCAN", "program": "dft", "energy_above_hull_meV_per_atom": 104, "magnetic_order": "none"}, "notes_on_the_results": {"notes": ["Every transition is moved up by 0.17 eV, which makes the least direct gap 0.34 eV, as in HSE06. That is also its band gap.", "The transition across r²SCAN's least direct gap, at the zone-boundary point k = (1, 0, −0.5), is allowed: its Kane energy 2|p|²/m is 1.23 eV, as a mean over polarisations.", "The polarisations' onsets lie close together: their spread, from where one reaches 1 per μm to where all do, is 0.03 eV.", "Up to 7 eV, the mean ε₂, smoothed, has a peak of 76 at 2.0 eV.", "Light of 589 nm lies above the direct gap, so the index there is the real part of a complex one, which we haven't tested and which can change fast with the wavelength. The mean index doesn't rise from 656 nm to 486, where it is 7.20 and 2.87, so it has no Abbe number.", "Sunlight (AM1.5G) offers 67.9 mA/cm² above the band gap of 0.34 eV, of which a film 500 nm thick on a mirror, with no reflection at its front, absorbs 64.9. With only the radiative loss of a perfect absorber with that gap, a film's efficiency would be 6.7%.", "The onsets share the error of HSE06's gap. In our tests on 27 semiconductors to which it gave under 1 eV, HSE06 missed the measured gap by 0.2 eV on average.", "The remaining notes are on the crystal's structure and ground state.", "In r²SCAN, a gap as narrow as this crystal's is often half the real one, or less."]}, "run_times": {"this_property": ["HSE06 single point with band energies, 3 runs (10 atoms, 81 k-points, bands at 5 k-points): 41 to 47 s each on 16 vCPUs (AMD EPYC), summing to 2.2 min.", "r²SCAN single point with independent-particle optics (10 atoms, 144 k-points, 44 empty bands): 23 min on 16 vCPUs (AMD EPYC).", "r²SCAN single point with independent-particle optics (10 atoms, 144 k-points, 1 k-point for the optics, 13 empty bands): 51 s on 4 vCPUs (Intel Xeon).", "Together these used 6.8 vCPU-hours."]}}